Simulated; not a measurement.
{"formula": "MgPt3O6", "space_group": "Cmmm", "property": "point defect", "of": {"defect": "O vacancy", "site": ["O", "8p", 0.2129, 0.3727, 0]}, "method": {"name": "HSE06 supercell at one k-point, with the atoms held where r²SCAN left them after a search in PBEsol, and corrected for its size", "program": "VASP 6.6.1, with our DFT code for the band gap and the permittivities, our DFT code for the step to the valence-band top, and pydefect 0.10.1 for the correction", "known_error": "Seven anion vacancies' levels were 0.5 eV from measured ones on average. Any check of this hybrid's levels against measurement, here or in the notes, used r²SCAN's step from the supercell's highest filled level to the valence-band top. None was repeated with the hybrid's own step, which is used here. That step is calculated in our DFT code, and is taken to be the same in VASP."}, "caution": "Some of these results are doubtful; see the notes after them.", "values": {"host_band_gap_eV": 1.33, "stable_charges": [0, -1], "further_charges_may_be_stable": true, "transition_levels": [{"charges": "0/-1", "above_valence_band_eV": 0.33, "below_conduction_band_eV": 1.0}]}, "structure": {"cell": {"a": 7.094, "b": 9.909, "c": 3.187}, "sites": [["Mg", "2a", 0, 0, 0], ["Pt", "2b", 0.5, 0, 0], ["Pt", "4f", 0.25, 0.25, 0.5], ["O", "4j", 0, 0.1482, 0.5], ["O", "8p", 0.2129, 0.3727, 0]], "relaxed_in": "r²SCAN", "starting_structure": "a calculated one from the Materials Project"}, "ground_state": {"method": "r²SCAN", "program": "our DFT code", "energy_above_hull_meV_per_atom": 0, "magnetic_order": "none"}, "notes_on_the_results": {"notes": ["Charges from +2 to −4 were calculated, in a supercell of 80 atoms whose images lie 9.5 Å apart. There, at one k-point, VASP relaxed 20 defect structures with PBEsol, and then, with r²SCAN, the best at each charge that the defect held. A relaxation stops, often at its first step in the second functional, once it is predicted to gain under 4 meV more in the first or 8 meV in the second, and that gain is counted. One that runs out of steps may have up to 50 meV left. The size correction (after Kumagai and Oba) uses a static permittivity of 12.2 to 18.6 by axis. Of two sites it is on the one that is lowest at a charge of 0, by 0.84 eV in PBEsol. Its other charges were started only there, and on another site its levels may differ.", "VASP then ran HSE06 on four of the defect's structures and on the perfect cell, with the atoms held. Those are the states that were stable in r²SCAN or might become so, and the hybrid hasn't tested any other charge. The valence-band top is the perfect cell's highest level, moved by HSE06's own step from its k-point to the true top, and the gap of 1.3 eV is HSE06's by our DFT code. These values leave out spin–orbit coupling, which narrows the ground state's gap by 0.04 eV. The step from the perfect cell's highest filled level to the valence-band top is 0.78 eV, by two HSE06 runs in our DFT code on r²SCAN's structures: the perfect supercell at its one k-point, and the crystal's own cell on a k-mesh. Having only one k-point shifts that level, usually downwards through the exact exchange, and counting the step from it cancels that error.", "A charge of −2 isn't counted, since its last carriers may belong to the host, and stay near the defect only in so small a cell. But it may be a real state of the defect.", "As the Fermi level rises through the gap, the defect's charge seems to go from 0 to −1, then −2. (0/−1) lies 0.33 eV above the valence-band top and 1.00 eV below the conduction-band bottom. (−1/−2) isn't settled, and came out 1.25 eV above the valence-band top and 0.08 eV below the conduction-band bottom. No positive state was found to be stable in the gap.", "Counting from the valence-band top, the study from r²SCAN's energies, in the same gap, has (0/−1) at 0.54 eV.", "At a charge of 0, its 3 nearest Pt (at first 1.97 to 2.02 Å away) move by 0.1 to 0.4 Å inwards, and its nearest Mg (at first 2.40 Å away) moves about 0.15 Å outwards. At a charge of −1, with one unpaired electron and 60% of the atoms' spin on two Pt, its 3 nearest Pt (at first 1.97 to 2.02 Å away) move about 0.2 Å inwards, and its nearest Mg (at first 2.40 Å away) moves about 0.15 Å outwards. At a charge of −2, its 3 nearest Pt (at first 1.97 to 2.02 Å away) move about 0.2 Å inwards, and its nearest Mg (at first 2.40 Å away) moves about 0.15 Å outwards.", "At a charge of −2, HSE06 leaves a force of 0.9 eV/Å, net of any in the perfect cell, on an atom, so that state might gain up to some tenths of an eV by relaxing.", "So near the conduction-band bottom, and at so high a charge, (−1/−2) may not lie in the gap at all, given the error of the correction for the cell's size.", "The remaining notes are on the crystal's structure and ground state.", "In our tests on compounds of Rh, Ir, Pd, Pt or Au with oxygen or a halogen, so narrow a gap in r²SCAN was typically 45 to 65% narrower than HSE06's, which may itself be too wide."]}, "run_times": {"this_property": ["Our DFT code, r²SCAN single point (10 atoms, 105 k-points): 5 s on 4 vCPUs (Intel Xeon).", "Our DFT code, HSE06 single point with band energies (10 atoms, 150 k-points, bands at 5 k-points): 49 s on 16 vCPUs (Intel Xeon).", "Our DFT code, r²SCAN single point with band energies (10 atoms, 150 k-points, bands at 4 k-points): 10 s on 4 vCPUs (Intel Xeon).", "Our DFT code, r²SCAN DFPT Γ-point phonons, permittivity and Born charges with their ground state (10 atoms, 336 k-points, 1,344-point k-mesh for the field's response in a reduced basis): 13 min on 16 vCPUs (Intel Xeon).", "pydefect, finite-size charge corrections, 22 runs: 2 to 4 s each on 4 vCPUs (AMD EPYC), summing to 59 s.", "Its runs, timed or not, include those on the perfect crystal, and the semilocal search for the defect's structures."]}}